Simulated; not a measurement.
{"formula": "FeCo5", "space_group": "C2/m", "property": "magnetocrystalline anisotropy and orbital moments", "method": {"name": "r²SCAN with spin–orbit coupling, in the projected form, by second variation, summed by tetrahedra, without the spins' canting", "program": "dft", "known_error": "On 20 ferromagnetic metals in our tests, given their measured structures and orders, it had the measured easy direction for 16 and the anisotropy constant within a factor of two for 10, but another order can reverse its sign. r²SCAN has no unique form for spins that can tilt. On 60 random magnets with small cells, in the DFT code but with smearing, older PAW data and coarser k-meshes, the spin–orbit part in its multicollinear form, which we trust less, differed from the projected form's by a median of 21%, and had the other sign for 6."}, "notes": ["The anisotropy is for 0 K, and includes the dipolar energy. We haven't tested the orbital moments against measurements.", "An element's sites are numbered as they come in the structure.", "The remaining notes are on the crystal's structure and ground state.", "r²SCAN puts the magnetic metals Cr, Fe and Co too low in energy beside many of their compounds, so one that has been made can seem unstable, most of all where that element is among its competing phases.", "r²SCAN can give a metal moments that are too large, or that the real one lacks, and can choose the wrong order."], "caution": "Some of these results are doubtful; see the notes after them.", "values": {"anisotropy_constant_MJ_per_m3": 0.056, "anisotropy_energy_meV_per_magnetic_atom": 0.0039, "easy_axis": "[1 0 0.79]", "hard_axis": "[−0.62 0 1]", "direction_is_clear_of_the_k_point_error": false, "spin_magnetisation_T": 2.1, "orbital_moments_μB": {"spins along [1 0 0.79]": {"Fe": 0.056, "Co1": 0.073, "Co2": 0.08, "Co3": 0.078}, "spins along b": {"Fe": 0.058, "Co1": 0.081, "Co2": 0.078, "Co3": 0.074}}}, "structure": {"cell": {"a": 4.32, "b": 7.504, "c": 4.314, "beta": 109.56}, "sites": [["Fe", "2a", 0, 0, 0], ["Co", "2d", 0, 0.5, 0.5], ["Co", "4g", 0, 0.3337, 0], ["Co", "4h", 0, 0.169, 0.5]], "relaxed_in": "r²SCAN", "starting_structure": "a calculated one from the Alexandria database"}, "ground_state": {"method": "r²SCAN", "program": "dft", "energy_above_hull_meV_per_atom": 71, "magnetic_order": "ferromagnetic"}, "notes_on_the_results": {"notes": ["Spin–orbit coupling is added to the collinear state by second variation. In r²SCAN the spin moments within atomic spheres are Fe 2.89, Co1 1.91, Co2 1.93, Co3 1.92 μB. The magnetic atoms are taken to be those of Fe, Co1, Co2 and Co3.", "The easiest direction comes out as [1 0 0.79]. Spins along b cost 0.0039 meV per magnetic atom more, and along [−0.62 0 1], the hardest, 0.0131. The barrier between the first two is K = 0.056 MJ/m³, to within about 0.029 from the k-points and how they are summed. K is too near its error, so which direction is easier isn't settled.", "In meV per magnetic atom, the energy along b less that along [1 0 0.79] is made of +0.0038 from spin–orbit coupling in second variation with smearing, −0.0001 from removing the smearing and +0.0002 from the dipolar fields between the atoms (without a sample's shape). Half the change in each element's spin–orbit energy is Fe −0.0017, Co +0.0055. That splits what two elements cause together equally between them, and would add up to the first part if second order were exact.", "Orbital moments are means over a site's atoms, projected on orthogonalised (Löwdin) atomic orbitals, in second variation, and positive where parallel to the atom's spin.", "The anisotropy field 2|K|/M would be 0.068 T and the hardness 0.13, but no field, magnetic hardness or energy product is given as a value, since K's sign isn't settled.", "The dipolar part is summed over the spin density of the run without spin–orbit coupling. It leaves out each atom's field on itself, taking an atom to be all the points that lie nearest to it.", "In its projected form, r²SCAN sees the spin density only along the direction that is being tested, so a tilt of the spins away from that direction has no exchange field. Symmetry lets the spins cant when they lie along some of these directions. The projected form leaves out the energy of that canting, which can exceed the whole anisotropy, and reverse its sign.", "The finest k-mesh has 5,184 points. The directions' energies are summed on it by tetrahedra, which have no smearing but converge more slowly with the k-mesh. The density, the spin and orbital moments and the elements' shares have a Gaussian smearing of 0.1 eV. The PAW data and the cutoff, of 561 eV, are the defaults of the DFT code.", "The remaining notes are on the crystal's structure and ground state.", "Another structure of this formula, one from Alexandria in space group Cmmm, lies 12 meV per atom below the crystal."]}, "run_times": {"this_property": ["r²SCAN single point (6 atoms, 648 k-points, spin-polarised): 29 s on 4 vCPUs (Intel Xeon).", "NumPy and SciPy, dipolar sum over the spin density: 2 s on 4 vCPUs (Intel Xeon).", "r²SCAN single point with force-theorem magnetic anisotropy, continued from the converged state (6 atoms, 648 k-points, 5,184-point k-mesh for the non-self-consistent bands, spin-polarised): 5.5 min on 4 vCPUs (Intel Xeon).", "Together these used 24 vCPU-minutes."]}}